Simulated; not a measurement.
{"formula": "Pb2US4", "space_group": "Pbam", "property": "magnetic ground state among collinear orders", "method": {"name": "r²SCAN+rVV10", "program": "dft", "known_error": "On compounds of Ce, Yb and the actinides in our tests, it told rightly whether a magnet has a net moment or is an antiferromagnet in 29 of 41, and gave moments to 30 of 43 that have no magnetic order. Its competing phases and elements may have used any of our builds. Put on one zero, their energies agreed within 0.13 meV per atom in nine of ten, but about one magnetic run in fifty ended in another state."}, "notes": ["The moments are spins alone, and a site's is that within a sphere whose radius is about 0.4 of its atom's shortest bond.", "A label such as S1 counts that element's sites, in the structure's order.", "The values with spin–orbit coupling rest on a further run, with no atom moved and the spins started along c. All the others leave it out. A small change in an actinide's spin doesn't show that the coupling matters little.", "A partly filled 5f shell has several states in r²SCAN, and a calculation can end in one that is up to 0.1 eV per atom above the lowest, with another gap and another ranking of the magnetic orders.", "The moments on uranium are the spins alone, without the orbital moment, which opposes the spin and is usually as large or larger. The real moments on uranium, and their order, may be quite different, or they may vanish.", "r²SCAN puts the filled 5f levels of uranium too high and the empty ones too low, so the real gap may be much wider than r²SCAN's.", "The ground state's two gaps alone don't show whether spin–orbit coupling has inverted the bands.", "With spin–orbit coupling a gap in r²SCAN+rVV10 is usually too narrow, unless the bands are inverted, so it needn't be nearer the real one than the gap without."], "caution": "Some of these results are doubtful; see the notes after them.", "values": {"magnetic_order": "ferromagnetic", "kind_of_order_is_decided_in_this_method": false, "net_moment_μB_per_formula_unit": 2.0, "magnetisation_T": 0.13, "site_moments_μB": {"U": 1.91, "S1": -0.04, "S2": -0.04}, "with_spin_orbit": {"sizes_of_spin_moments_μB": {"U": 1.79}, "net_spin_moment_μB_per_formula_unit": 1.9}, "without_it_on_the_same_k_points": {"sizes_of_spin_moments_μB": {"U": 1.91}, "net_spin_moment_μB_per_formula_unit": 2.0}, "list_of_orders": [{"order": "parallel spins", "energy_meV_per_magnetic_atom": 0}, {"order": "spins opposed in none of the U–U pairs at 4.14 Å, half at 7.17 Å and none at 7.31 Å", "energy_meV_per_magnetic_atom": 0.3}, {"order": "spins opposed in none of the U–U pairs at 4.14 Å, half at 7.17 Å and all at 7.31 Å", "energy_meV_per_magnetic_atom": 0.5}, {"order": "spins opposed in none of the U–U pairs at 4.14 Å, all at 7.17 Å and none at 7.31 Å", "energy_meV_per_magnetic_atom": 0.6}, {"order": "spins opposed in all of the U–U pairs at 4.14 Å, all at 7.17 Å and none at 7.31 Å", "energy_meV_per_magnetic_atom": 5.3}]}, "structure": {"cell": {"a": 7.285, "b": 12.284, "c": 4.144}, "sites": [["Pb", "4g", 0.1038, 0.3268, 0], ["U", "2b", 0, 0, 0.5], ["S", "4g", 0.2378, 0.0418, 0], ["S", "4h", 0.129, 0.7963, 0.5]], "relaxed_in": "r²SCAN+rVV10", "starting_structure": "a calculated one from the Alexandria database"}, "ground_state": {"method": "r²SCAN+rVV10", "program": "dft", "energy_above_hull_meV_per_atom": 33}, "notes_on_the_results": {"notes": ["By their coarse meshes of k-points, the list's energies can be several meV off.", "The magnetic order is undecided, since the lowest states are too close to rank with confidence. One of them has opposed spins and no net moment, and the values are for another.", "This is the lowest state found from nine collinear starts. The list's distances and energies, per U, are from rougher runs with fewer k-points, on the structure relaxed from parallel spins. With the two compared states relaxed and with the full k-points, the best other state of short period (spins opposed in none of the pairs at 4.14 Å, all at 7.17 Å and none at 7.31 Å) lies 0.6 meV per U higher. An order that turns over less often, as with two layers up and two down, or unevenly, as with one spin in four, lies closer to parallel spins, at +0.3 meV per U with the full k-points, but isn't counted as the best other state. At least one more order whose period is longer than the shortest in its direction lies closer too, and isn't counted either. The gap depends on the order: in r²SCAN+rVV10 and on the same k-points, another state, with opposed spins and no net moment, has a gap that is 0.06 eV wider. The list leaves out further states, from +5.5 up."]}}